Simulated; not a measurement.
{"formula": "Li2NpO3", "space_group": "Cmmm", "property": "altermagnetism and spin splitting", "method": {"name": "r²SCAN+U (U = 1 eV on Np)", "program": "dft", "known_error": "Its classing of a given order agreed with a second analysis for all 137 antiferromagnets in our tests, so it is as sure as the calculated order and structure."}, "notes": ["In the calculated order, spins are parallel out to 3.53 Å, and opposed in all of the Np–Np pairs at 4.47 Å and in half at 5.29 Å. The real crystal's pattern can be another.", "The values leave out spin–orbit coupling.", "The remaining notes are on the crystal's structure and ground state.", "The moments on neptunium are the spins alone, without the orbital moment, which opposes the spin and is usually as large or larger. The real moments on neptunium, and their order, may be quite different, or they may vanish.", "r²SCAN+U can choose the wrong magnetic order, or give one to a crystal that really has none."], "caution": "The crystal's structure or ground state is in some doubt; see the notes after the results.", "values": {"is_altermagnet": false, "largest_spin_moment_within_a_sphere_μB": 2.6}, "structure": {"cell": {"a": 4.468, "b": 9.597, "c": 3.527}, "sites": [["Li", "4i", 0, 0.1579, 0], ["Np", "2c", 0.5, 0, 0.5], ["O", "2d", 0, 0, 0.5], ["O", "4i", 0, 0.3546, 0]], "relaxed_in": "r²SCAN+U (U = 1 eV on Np)", "starting_structure": "a calculated one, made by putting other elements into a structure from the Materials Project or the Crystallography Open Database and relaxing it with the learned potential PET-OMat"}, "ground_state": {"method": "r²SCAN+U", "program": "dft", "energy_above_hull_meV_per_atom": 27, "magnetic_order": "antiferromagnetic"}, "notes_on_the_results": {"notes": ["It isn't an altermagnet, since a translation takes one spin's atoms to the other's, which makes the two spins' bands the same at every k-point. None of the orders that were searched is one.", "The remaining notes are on the crystal's structure and ground state.", "In rougher runs, whose k-points may differ, another magnetic order lies only 1.7 meV per Np above the one that is given, and has a gap in r²SCAN+U that is about 0.4 eV wider."]}}